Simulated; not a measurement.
{"formula": "KNbBr6", "space_group": "F-43m", "property": "relaxed structure and formation energy", "method": {"name": "r²SCAN+rVV10", "program": "dft"}, "notes": ["The hull is built from a list of measured and predicted phases of these elements, in the same method. Most of those were relaxed by a learned potential and then loosely by DFT, which in a few left the potential's cell as it was.", "In our tests the cohesive energies of 22 transition metals missed by 0.4 eV per atom on average, and a compound carries its elements' errors in proportion.", "The formation energy is relative to bcc K, bcc Nb and solid Br₂.", "The gap of a halide in r²SCAN+rVV10 is typically 25 to 35% too narrow, by our tests."], "structure": {"cell": {"a": 10.338}, "sites": [["K", "4a", 0, 0, 0], ["Nb", "4c", 0.25, 0.25, 0.25], ["Br", "24g", 0.0058, 0.25, 0.25]], "relaxed_in": "r²SCAN+rVV10", "before_relaxation": {"source": "a calculated one, made by putting other elements into a structure from the Materials Project or the Crystallography Open Database and relaxing it with the learned potential PET-OMat", "space_group": "R3m", "cell": {"a": 7.67, "c": 18.742}, "sites": [["K", "3a", 0, 0, 0], ["Nb", "3a", 0, 0, 0.241], ["Br", "9b", 0.1568, 0.8432, 0.3194], ["Br", "9b", 0.1766, 0.8234, 0.8291]]}}, "values": {"formation_energy_eV_per_atom": -1.235, "energy_above_hull_meV_per_atom": 28, "cohesive_energy_eV_per_atom": 3.31, "band_gap_eV": 1.49, "gap_is_direct": false, "least_direct_gap_eV": 1.51, "density_g_per_cm3": 3.68, "volume_Å3_per_atom": 34.53, "magnetic_order": "none", "dimensions_of_bonding": 3, "is_polar": false, "nearest_neighbours_Å": {"Nb–Br": 2.52, "K–Br": 3.66}, "neighbours": {"K": "12 Br at 3.66 Å [KBr₁₂ cuboctahedron]", "Nb": "6 Br at 2.52 Å [NbBr₆ octahedron]", "Br": "1 Nb at 2.52 Å and 2 K at 3.66 Å"}, "lowest_mixture_of_other_formulas": [{"formula": "KNb2Br11", "space_group": "P-1", "share_of_atoms": 0.875, "formation_energy_eV_per_atom": -1.156, "structure_is_by_analogy": true}, {"formula": "KBr", "space_group": "Fm-3m", "share_of_atoms": 0.125, "formation_energy_eV_per_atom": -1.979, "structure_is_from": "the Materials Project"}], "energy_above_that_mixture_meV_per_atom": 24}, "notes_on_the_results": {"notes": ["DFT reaches this structure both by itself and after a learned potential has taken the relaxation's first steps. No distortion of lower symmetry was looked for, except any that an order of spins or orbitals brings, so the crystal may be unstable against one.", "The crystal's relaxation began in space group R3m with 8 atoms in the primitive cell, and ended within 0.03 Å of the higher symmetry of space group F-43m.", "The crystal lies 28 meV per atom above another structure of this formula, one built by analogy with a form of TlNbBr₆, in space group C2/c. That structure has a formation energy of −1.262 eV per atom and 32.0 Å³ per atom, and is listed with 16 atoms in its primitive cell. On its own mesh of k-points, that structure's gap is 1.6 eV in r²SCAN+rVV10.", "No moments survive from a start with parallel spins.", "The band gap is indirect, from Γ to X. The least direct gap lies at X."], "on_the_method": {"known_error": "On compounds with a large volume per atom in our tests, it missed measured formation enthalpies by 0.06 eV per atom and volumes by 1.7% on average. Its competing phases and elements may have used any of our builds. Put on one zero, their energies agreed within 0.13 meV per atom in nine of ten, but about one magnetic run in fifty ended in another state."}}, "run_times": {"relaxation_and_ground_state": ["r²SCAN+rVV10 single point, 2 runs (8 atoms, 3×3×3 k-mesh, spin-polarised): 6 to 10 s each on 4 vCPUs.", "r²SCAN+rVV10 relaxation, 3 runs (8 atoms, 6 steps): from 7 s (3×3×3 k-mesh) to 69 s (5×5×5 k-mesh) on 4 vCPUs (AMD EPYC), summing to 83 s.", "r²SCAN+rVV10 single point with band energies, 2 runs (8 atoms, 50 k-points): 11 s (bands at 9 k-points) and 15 s (bands at 33 k-points) on 4 vCPUs (Intel Xeon).", "Together these used 8.3 vCPU-minutes."]}}